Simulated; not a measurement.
{"formula": "CaMg6VO8", "space_group": "P4/mmm", "property": "refractive index and optical absorption", "method": {"name": "r²SCAN+U by independent particles, moved to HSE06's gap, without excitons, local fields, phonons or spin–orbit coupling", "program": "dft", "known_error": "We have no test on magnets, and in our tests on 54 other crystals with direct gaps over 1.2 eV, it missed the refractive index measured below the gap by 3% on average."}, "notes": ["In a magnet one shift for all transitions is crude, and those within an ion's own shell, which colour many such crystals, are missing.", "The onsets share the error of HSE06's gap. In our tests on seven magnetic oxides of Ti or V, HSE06's gap was 0.9 to 2.2 eV wider than the measured one.", "The remaining notes are on the crystal's structure and ground state.", "In our tests on oxides, the gap in r²SCAN with a U missed measured ones by 0.5 eV on average, and was about as often too wide as too narrow.", "r²SCAN+U can choose the wrong magnetic order, or give one to a crystal that really has none."], "caution": "The crystal's structure or ground state is in some doubt; see the notes after the results.", "structure": {"cell": {"a": 4.327, "c": 8.589}, "sites": [["Ca", "1a", 0, 0, 0], ["Mg", "1b", 0, 0, 0.5], ["Mg", "1d", 0.5, 0.5, 0.5], ["Mg", "4i", 0, 0.5, 0.2574], ["V", "1c", 0.5, 0.5, 0], ["O", "2e", 0, 0.5, 0.5], ["O", "2f", 0, 0.5, 0], ["O", "2g", 0, 0, 0.2651], ["O", "2h", 0.5, 0.5, 0.2552]], "relaxed_in": "r²SCAN+U (U = 1 eV on V)", "starting_structure": "a calculated one from the Materials Project"}, "values": {"refractive_index_at_long_wavelengths": 1.81, "electronic_permittivity": 3.28, "refractive_index_at_589_nm": 1.84, "refractive_index_at_589_nm_by_polarisation": {"across c": 1.86, "along c": 1.8}, "birefringence_at_long_wavelengths": 0.044, "birefringence_at_589_nm": 0.053, "abbe_number": 40, "onset_of_direct_absorption_at_1_per_μm_eV": 4.6, "onset_above_band_gap_eV": 1.69, "onset_of_direct_absorption_at_10_per_μm_eV": 4.68, "direct_absorption_at_589_nm_per_μm": 0, "efficiency_of_an_ideal_solar_cell_0.5_μm_thick_by_direct_absorption_percent": 0.1}, "ground_state": {"method": "r²SCAN+U", "program": "dft", "energy_above_hull_meV_per_atom": 77, "magnetic_order": "antiferromagnetic"}, "notes_on_the_results": {"notes": ["Every transition is moved up by 0.66 eV, which makes the least direct gap 3.25 eV, as in HSE06. The band gap in HSE06 is 2.91 eV, and without phonons nothing is absorbed between the two. The calculated cell, of 32 atoms, is nearly 16 copies of a smaller one, whose bands it folds together, so the least direct gap here may be an indirect gap of that smaller cell.", "The transition across r²SCAN+U's least direct gap is forbidden or nearly so: its Kane energy 2|p|²/m is under 0.01 eV. The first transition at that point whose mean Kane energy is 1 eV or more lies 2.52 eV higher.", "Direct absorption that is under 1 per μm, but can still matter in a thick piece, begins at the least direct gap of 3.25 eV.", "Some polarisation reaches 1 per μm at 4.53 eV, and at 4.97 eV all of them do, a spread of 0.45 eV. By axis, it is first reached at 4.53 eV across c and 4.97 eV along c.", "Up to 10 eV, the mean ε₂, smoothed by 0.1 eV, has peaks of 1.6 at 4.8 eV and 3.8 at 9.3 eV.", "Sunlight (AM1.5G) offers 2.4 mA/cm² above the band gap of 2.91 eV, of which a film 500 nm thick on a mirror, with no reflection at its front, absorbs 0.0 by direct transitions. With only the radiative loss of a perfect absorber with that gap, a film's efficiency would be 0.1%.", "The remaining notes are on the crystal's structure and ground state.", "Learned potentials relaxed some other structures of this formula and put them higher, and DFT didn't calculate them, so one may still be lower.", "The lowest calculated mixture of competing phases rests on the fitted energy of V, with which that metal's compounds are usually off by 0.1 eV for each of its atoms, and seldom by over 0.3. Alloys and other metal-rich compounds of V are left out in r²SCAN+U, and one of them might lower the mixture."]}, "run_times": {"this_property": ["HSE06 single point with band energies (32 atoms, 32 k-points, bands at 1 k-point, spin-polarised): 35 s on 16 vCPUs (AMD EPYC).", "r²SCAN+U single point with independent-particle optics (32 atoms, 108 k-points, 229 bands, k·p interpolation between the k-points, spin-polarised): 58 s on 16 vCPUs (AMD EPYC).", "r²SCAN+U single point with independent-particle optics (32 atoms, 108 k-points, 1 k-point for the optics, 66 empty bands, spin-polarised): 38 s on 16 vCPUs (AMD EPYC).", "Together these used 35 vCPU-minutes."]}}